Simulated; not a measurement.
{"formula": "ZrSnF6", "space_group": "P2/c", "property": "point defect", "of": {"defect": "Ta on Zr's site"}, "method": {"name": "r²SCAN+rVV10 supercell at one k-point, searched from several starting structures in PBEsol, corrected for its size, and set against HSE06's band edges", "program": "VASP 6.6.1, with our DFT code for the band edges and the permittivity, and pydefect 0.10.1 for the correction"}, "notes": ["Charges from +1 to −3 were calculated, in a supercell of 96 atoms whose images lie 10.3 Å apart. There, at one mean-value k-point, away from Γ, VASP relaxed 20 defect structures with PBEsol, and then, with r²SCAN+rVV10, the best at each charge that the defect held. A relaxation stops, often at its first step in the second functional, once it is predicted to gain under 4 meV more in the first or 8 meV in the second, and that gain is counted. One that runs out of steps may have up to 50 meV left. The size correction (after Kumagai and Oba) uses a static permittivity of 10 to 26 by axis.", "Only the nearest neighbours are listed, so longer bonds may be left out.", "The remaining notes are on the crystal's structure and ground state.", "The gap of a halide in r²SCAN+rVV10 is typically 25 to 35% too narrow, by our tests."], "caution": "Some of these results are doubtful; see the notes after them.", "values": {"stable_charges": null, "transition_levels": null}, "structure": {"cell": {"a": 6.614, "b": 5.128, "c": 7.319, "beta": 120.01}, "sites": [["Zr", "2e", 0, 0.02, 0.25], ["Sn", "2f", 0.5, 0.5294, 0.25], ["F", "4g", 0.1074, 0.1955, 0.0262], ["F", "4g", 0.2351, 0.3075, 0.4157], ["F", "4g", 0.3083, 0.1689, 0.8099]], "relaxed_in": "r²SCAN+rVV10", "starting_structure": "a measured one from the Crystallography Open Database"}, "ground_state": {"method": "r²SCAN+rVV10", "program": "our DFT code", "energy_above_hull_meV_per_atom": 0, "magnetic_order": "none"}, "notes_on_the_results": {"notes": ["The band edges are HSE06's, by our DFT code, 5.0 eV apart. Aligned by the mean electrostatic potential, HSE06's valence-band top lies 0.45 eV below r²SCAN+rVV10's, and its conduction-band bottom 0.35 eV above r²SCAN+rVV10's, whose gap is 4.23 eV with the supercell's settings. These values leave out spin–orbit coupling, which narrows the ground state's gap by 0.04 eV. Unless it is said below, a deep level stays put while those edges move, so its depth changes by that edge's shift.", "The defect's levels aren't settled, since at a charge of −3 the whole cell rearranged. Started from the same rearrangement, the perfect supercell gains nothing that matters in PBEsol, so the rearrangement is the defect's own, and reaches too far for this cell.", "The study goes on without counting those runs of the defect, so none of the numbers below is settled. That leaves no calculated state at a charge of −3, though one there may be stable. It may lie far lower, so any formation energy below may be far too high, and any charge beyond those that were calculated is a guess. As the Fermi level rises through the gap, the defect's charge goes from +1 to 0, then −2. (+1/0) lies 3.57 eV above the valence-band top and 1.46 eV below the conduction-band bottom. (0/−2) lies 4.31 eV above the valence-band top and 0.72 eV below the conduction-band bottom. It takes more than one electron at once (negative U), and there the charge −1 lies 0.17 eV higher. A missing state could only deepen the donor level.", "At a charge of +1, it has 8 F at 1.93 to 2.18 Å, where Zr had 8 F at 2.04 to 2.27 Å. At a charge of 0, with one unpaired electron and 91% of the atoms' spin on one Ta, it has 8 F at 2.05 to 2.17 Å, where Zr had 8 F at 2.04 to 2.27 Å. At a charge of −2, with one unpaired electron and 91% of the atoms' spin on one Ta, it has 8 F at 2.01 to 2.17 Å, where Zr had 8 F at 2.04 to 2.27 Å.", "Formation energy, not settled: 0.30 eV with the Fermi level in mid-gap (−2.21 eV at the valence-band top and −0.08 eV at the conduction-band bottom), under the conditions of growth that favour the defect most, with chemical potentials, counted from the elements at 0 K, of −2.84 eV for Ta and −5.71 eV for Zr, in equilibrium with elemental Sn, solid ZrF₄ from the Materials Project and solid SnTaF₇ (structure by analogy). Where the energy is below zero, the defect would form until it had moved the Fermi level.", "At a charge of 0 the defect can capture a hole from the valence-band top, which frees 3.57 eV. Its luminescence isn't settled, since its levels aren't, so these numbers are only for information. The atoms then move, by 2.8 amu^½ Å in mass-weighted distance, and give 1.49 eV to phonons, so the emission peaks at 2.07 eV. Of that relaxation, 0.51 eV is the correction for the cell's size, mostly for the ions' polarisation beyond it. The motion and its forces are only those within the cell. By the forces that set off that motion, the phonons' mean energy is 60 meV, and so the Huang–Rhys factor is 25. That makes the band 0.70 eV wide at half its height in the cold, and 0.78 eV at 300 K. The two states' parabolas cross 0.72 eV up, which is the classical barrier to capture without light. Any error in HSE06's gap passes into these energies.", "At a charge of −3 at least one starting structure didn't settle, or rearranged the whole cell, and is left out. Where Ta has a partly filled d or f shell, its levels are less sure, since r²SCAN misplaces such a shell.", "These further numbers aren't settled. A state at a charge of −3 isn't counted, since the whole cell rearranged. If it is counted, then by r²SCAN+rVV10's own states, at +1, 0, −1, −2 and −3, (0/−3) lies 0.85 eV below the conduction-band bottom.", "The remaining notes are on the crystal's structure and ground state.", "Only estimates put some other structures of this formula higher, so one may still be lower. They rest partly on a stored DFT result in our DFT code's r²SCAN, shifted by a fit to the scale of our DFT code's r²SCAN+rVV10, and partly on a structure that a learned potential relaxed, and DFT didn't."], "on_the_method": {"known_error": "Twenty donors' levels were 0.15 eV from measured ones on average, but the seven deeper than 0.1 eV were 0.4 off and the worst 1.4; formation energies were 0.5 eV off for Schottky and Frenkel pairs, nearly all in halides, and a like calculation of neutral oxygen vacancies was 0.8 eV off."}}, "run_times": {"this_property": ["Our DFT code, r²SCAN single point (16 atoms, 48 k-points): 8 s on 4 vCPUs (AMD EPYC).", "Our DFT code, r²SCAN single point (16 atoms, 180 k-points): 6 s on 16 vCPUs (AMD EPYC).", "Our DFT code, r²SCAN single point with band energies (16 atoms, 48 k-points, bands at 103 k-points): 12 s on 16 vCPUs (Intel Xeon).", "Our DFT code, r²SCAN single point with band energies, 2 runs (16 atoms, 48 k-points): 11 s (bands at 18 k-points) and 12 s (bands at 33 k-points) on 4 vCPUs (AMD EPYC).", "Our DFT code, HSE06 single point with band energies (16 atoms, 30 k-points, bands at 2 k-points): 53 s on 16 vCPUs (AMD EPYC).", "Our DFT code, r²SCAN single point with band energies (16 atoms, 96 k-points, bands at 4 k-points): 9 s on 4 vCPUs (AMD EPYC).", "Our DFT code, r²SCAN DFPT Γ-point phonons, permittivity and Born charges with their ground state (16 atoms, 48 k-points, further k-points of its own for the field's response): 30 s on 16 vCPUs (AMD EPYC).", "pydefect, finite-size charge corrections, 25 runs: 2 s each on 4 vCPUs (Intel Xeon), summing to 50 s.", "Its runs, timed or not, include those on the perfect crystal, and any on an element, but not those behind its hull of competing phases."]}}